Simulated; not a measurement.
{"formula": "Zr6CoNi", "space_group": "I4/mmm", "property": "magnetic ground state among collinear orders", "method": {"name": "r²SCAN", "program": "dft", "known_error": "On metals of V to Ni other than oxides and halides in our tests, it told rightly whether a magnet has a net moment or is an antiferromagnet in 82 of 96, made strong magnets' net moments 14% too large on average, and gave moments to 13 of 22 that have no magnetic order. Its competing phases and elements may have used any of our builds. Put on one zero, their energies agreed within 0.13 meV per atom in nine of ten, but about one magnetic run in fifty ended in another state."}, "notes": ["The moments are spins alone, and a site's is that within a sphere whose radius is about 0.4 of its atom's shortest bond.", "A label such as Zr2 counts that element's sites, in the structure's order.", "Moments that are too large can reverse the polarisation's sign, as they do in iron.", "r²SCAN puts the magnetic metals Cr, Fe and Co too low in energy beside many of their compounds, so one that has been made can seem unstable, most of all where that element is among its competing phases.", "In our tests r²SCAN made most magnetic metals' net moments too large, a few by over half. A weak moment can be several times too large, and even a large one may not be real."], "caution": "Some of these results are doubtful; see the notes after them.", "values": {"magnetic_order": "ferrimagnetic", "kind_of_order_is_decided_in_this_method": true, "net_moment_μB_per_formula_unit": 0.46, "magnetisation_T": 0.034, "site_moments_μB": {"Zr2": -0.07, "Co": 1.5, "Ni": -0.38}, "spin_polarisation_at_fermi_level_percent": -4, "list_of_orders": [{"order": "parallel spins on Co with Ni opposed", "energy_meV_per_magnetic_atom": 0}, {"order": "spins opposed in none of the Co–Co pairs at 4.56 Å and half at 8.23 Å", "energy_meV_per_magnetic_atom": 9.5}, {"order": "spins opposed in none of the Co–Co pairs at 4.56 Å and all at 8.23 Å", "energy_meV_per_magnetic_atom": 16.6}, {"order": "spins opposed in all of the Co–Co pairs at 4.56 Å and half at 8.23 Å", "energy_meV_per_magnetic_atom": 38}]}, "structure": {"cell": {"a": 4.563, "c": 15.146}, "sites": [["Zr", "4e", 0, 0, 0.2496], ["Zr", "8g", 0, 0.5, 0.1056], ["Co", "2a", 0, 0, 0], ["Ni", "2b", 0, 0, 0.5]], "relaxed_in": "r²SCAN", "starting_structure": "a calculated one from the Alexandria database"}, "ground_state": {"method": "r²SCAN", "program": "dft", "energy_above_hull_meV_per_atom": 51}, "notes_on_the_results": {"notes": ["By their coarse meshes of k-points, the list's energies can be several meV off.", "The polarisation is averaged over about 0.1 eV, and is negative since it favours the minority spin.", "Another structure of this formula, one from OQMD in space group Amm2, lies 36 meV per atom below the crystal.", "This is the lowest state found from seven collinear starts. The list's distances and energies, per Co, are from rougher runs with fewer k-points, on the structure relaxed from parallel spins. With the two compared states relaxed and with the full k-points, the best other state of short period whose large spins aren't parallel (spins opposed in none of the pairs at 4.56 Å and all at 8.23 Å) lies 15.7 meV per Co higher. An order that turns over less often, as with two layers up and two down, or unevenly, as with one spin in four, lies closer to parallel spins, at +8.3 meV per Co with the full k-points, but isn't counted as the best other state. The list leaves out further states, from +74 up."]}}